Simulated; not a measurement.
{"formula": "C14H18O3", "space_group": "P2_1", "property": "effective masses", "method": {"name": "r²SCAN+rVV10 without spin–orbit coupling or phonons, as the bare bands' conductivity masses, averaged over each edge's carriers at 300 K", "program": "The DFT code and BoltzTraP2 26.3.1"}, "notes": ["A carrier's mass is the harmonic mean over directions.", "The distance to the next band is the least at one k-point, among the states within 0.1 eV of the edge.", "A density-of-states mass gives the effective density of states at 300 K, and can lie under the conductivity mass where a band isn't parabolic.", "Coordinates of k are in the reciprocal axes of the conventional cell.", "The remaining notes are on the crystal's structure and ground state.", "In a crystal of molecules, the gap in r²SCAN+rVV10 was typically 35 to 45% narrower than by G₀W₀ in our tests."], "values": {"electron_mass_mₑ": 10, "electron_masses_by_direction_mₑ": {"along b": 5.1, "at 6° from the normal to the bc plane": 14, "at 6° from c": 39}, "electron_density_of_states_mass_mₑ": 6.6, "effective_density_of_conduction_states_at_300_K_per_cm3": 4.2e+20, "conduction_bottom_at": "zone-boundary point k = (0.5, 0, 0)", "distance_to_the_next_conduction_band_eV": 0.04, "hole_mass_mₑ": 13, "hole_masses_by_direction_mₑ": {"at 9° from c": 8.9, "along b": 12, "at 9° from the normal to the bc plane": 26}, "hole_density_of_states_mass_mₑ": 8.6, "effective_density_of_valence_states_at_300_K_per_cm3": 6.4e+20, "valence_top_at": "zone-boundary point k = (0.5, 0, 0)", "distance_to_the_next_valence_band_eV": 0.0}, "structure": {"cell": {"a": 8.854, "b": 6.699, "c": 10.014, "beta": 103.36}, "sites": [["C", "2a", 0.0211, 0, 0.2804], ["C", "2a", 0.0216, 0.0053, 0.4206], ["C", "2a", 0.1172, 0.5114, 0.5348], ["C", "2a", 0.1219, 0.4982, 0.8131], ["C", "2a", 0.1687, 0.0051, 0.6521], ["C", "2a", 0.1685, 0.9897, 0.231], ["C", "2a", 0.1716, 0.1413, 0.1148], ["C", "2a", 0.1999, 0.7809, 0.183], ["C", "2a", 0.258, 0.509, 0.6324], ["C", "2a", 0.2606, 0.5027, 0.7719], ["C", "2a", 0.3208, 0.1261, 0.0649], ["C", "2a", 0.3438, 0.7618, 0.1278], ["C", "2a", 0.3404, 0.9159, 0.0135], ["C", "2a", 0.4049, 0.5424, 0.4619], ["H", "2a", 0.0736, 0.113, 0.028], ["H", "2a", 0.1149, 0.1394, 0.6818], ["H", "2a", 0.1143, 0.5193, 0.4264], ["H", "2a", 0.1115, 0.8728, 0.6811], ["H", "2a", 0.1248, 0.4922, 0.9219], ["H", "2a", 0.1558, 0.2911, 0.1526], ["H", "2a", 0.268, 0.0245, 0.3157], ["H", "2a", 0.2429, 0.8819, 0.9272], ["H", "2a", 0.2915, 0.0018, 0.703], ["H", "2a", 0.3173, 0.2326, -0.0185], ["H", "2a", 0.3516, 0.6087, 0.0923], ["H", "2a", 0.3459, 0.4222, 0.3958], ["H", "2a", 0.3509, 0.6852, 0.4257], ["H", "2a", 0.3709, 0.5034, 0.846], ["H", "2a", 0.4199, 0.1655, 0.1486], ["H", "2a", 0.4447, 0.7918, 0.2123], ["H", "2a", 0.4456, 0.9022, 0.9747], ["H", "2a", 0.4725, 1.0453, 0.5399], ["O", "2a", 0.1143, 0.6398, 0.1863], ["O", "2a", 0.1634, 0.0038, 0.5086], ["O", "2a", 0.4001, 0.5117, 0.6012]], "relaxed_in": "r²SCAN+rVV10", "starting_structure": "a measured one from the Crystallography Open Database"}, "ground_state": {"method": "r²SCAN+rVV10", "program": "dft", "energy_above_hull_meV_per_atom": 168, "magnetic_order": "none"}, "notes_on_the_results": {"on_the_method": {"known_error": "We have no test on crystals of molecules or on bands as narrow as its electrons' and holes', whose masses depend strongly on the functional, and whose real carriers often hop as small polarons."}}, "run_times": {"this_property": ["r²SCAN+rVV10 single point with band energies, 5 runs (70 atoms, 18 k-points): from 47 s (bands at 32 k-points) to 3.6 min (bands at 320 k-points) on 16 vCPUs (Intel Xeon), summing to 9.8 min.", "BoltzTraP2, band interpolation and Boltzmann transport (70 atoms, 4 bands, 201 irreducible k-points): 3 s on 4 vCPUs (AMD EPYC).", "Together these used 2.6 vCPU-hours."]}}